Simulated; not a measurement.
{"formula": "GaGeAt", "space_group": "Cmcm", "property": "electric field gradients and quadrupole couplings", "method": {"name": "r²SCAN+rVV10", "program": "dft", "known_error": "In our tests on 74 crystals, 83 quadrupole couplings of various elements lay typically 10% from the measured ones, and within 25% four times in five, though small ones can be far off."}, "notes": ["The gradients are for atoms at rest. Vzz is the tensor's principal value of largest size. A coupling is the size of eQVzz/h, for the isotope's tabulated quadrupole moment Q (Stone, IAEA, INDC(NDS)-0833, 2021).", "Spin–orbit coupling is left out, which can move the gradients at and beside At. In our tests it moved some heavy elements' by next to nothing, and Bi's in Bi₂Se₃ by over half.", "We haven't compared a gradient at At with measurement, so the known error doesn't cover it.", "The remaining notes are on the crystal's structure and ground state.", "Nearly all the compounds of At from which the hull is built are copies of like elements' compounds, so a missing competing phase is likelier than usual.", "Spin–orbit coupling, left out unless a result names it, is strong in At. In our r²SCAN tests it raised four astatides' formation energies by 0.2 eV per At atom, lowered KAtF₄'s by as much, and narrowed the astatides' gaps by up to 0.9 eV.", "The ground state's two gaps alone don't show whether spin–orbit coupling has inverted the bands."], "caution": "The crystal's structure or ground state is in some doubt; see the notes after the results.", "values": {"sites": {"Ga": {"Vzz_1e21_V_per_m2": -15.3, "asymmetry": 0.43, "Vzz_axis": "along a", "isotope": "69Ga", "quadrupole_coupling_size_MHz": 63.2, "highest_NQR_line_MHz": 32.6}, "Ge": {"Vzz_1e21_V_per_m2": -3.3, "asymmetry": 0.46, "isotope": "73Ge", "quadrupole_coupling_size_MHz": 15.6, "highest_NQR_line_MHz": 2.56}, "At": {"Vzz_1e21_V_per_m2": -105, "asymmetry": 0.13}}}, "structure": {"cell": {"a": 4.273, "b": 21.434, "c": 4.077}, "sites": [["Ga", "4c", 0, 0.0885, 0.25], ["Ge", "4c", 0, 0.5333, 0.25], ["At", "4c", 0, 0.8215, 0.25]], "relaxed_in": "r²SCAN+rVV10", "starting_structure": "a guess, made by putting other elements into another crystal's structure, with its cell estimated from like compounds, by learned potentials and a fit to DFT's volumes"}, "ground_state": {"method": "r²SCAN+rVV10", "program": "dft", "energy_above_hull_meV_per_atom": 0, "magnetic_order": "none"}, "notes_on_the_results": {"notes": ["By Löwdin's projections, Ga's p orbital along the axis of Vzz holds 0.76 electrons, and the two across it 0.51 each on average. These counts move charge from anions to cations, so they compare only between sites with like neighbours, and to about 0.03 electron. In our tests such counts followed large changes of a gradient, but not always those of about 10%.", "The remaining notes are on the crystal's structure and ground state.", "In r²SCAN+rVV10, a gap as narrow as this crystal's is often half the real one, or less."]}, "run_times": {"this_property": ["r²SCAN+rVV10 single point with electric field gradients (6 atoms, 243 k-points): 34 s on 4 vCPUs (Intel Xeon).", "r²SCAN+rVV10 single point (6 atoms, 243 k-points): 38 s on 4 vCPUs (Intel Xeon).", "Together these used 4.8 vCPU-minutes."]}}